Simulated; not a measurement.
{"formula": "Mg2MnSnO6", "space_group": "R3", "property": "band gap and magnetic moments under pressure", "method": {"name": "r²SCAN+U (U = 1.7 eV on Mn), from cells of slightly less and more volume with the shape and atoms relaxed, at 0 K", "program": "dft", "known_error": "In our tests of r²SCAN on nine mostly stiff crystals without moments, the gap's dE/d ln V was on average 1.0 eV from the measured one and its dE/dP 7 meV per GPa, though a soft crystal's error per GPa can be many times that, and those tests say nothing of a magnet's slopes."}, "notes": ["The slopes leave out spin–orbit coupling, which can change them.", "The remaining notes are on the crystal's structure and ground state.", "In our tests on oxides, the gap in r²SCAN with a U missed measured ones by 0.5 eV on average, and was about as often too wide as too narrow.", "r²SCAN+U can choose the wrong magnetic order, or give one to a crystal that really has none."], "values": {"gap_slope_with_pressure_meV_per_GPa": 30.6, "gap_slope_with_log_volume_eV": -5.77, "least_direct_gap_slope_with_log_volume_eV": -5.4, "log_moment_slope_with_log_volume": 0.54, "hydrostatic_bulk_modulus_GPa": 189}, "structure": {"cell": {"a": 5.111, "c": 13.644}, "sites": [["Mg", "3a", 0, 0, 0], ["Mg", "3a", 0, 0, 0.4959], ["Mn", "3a", 0, 0, 0.7028], ["Sn", "3a", 0, 0, 0.2087], ["O", "9b", 0.0383, 0.3402, 0.7721], ["O", "9b", 0.0465, 0.6753, 0.2769]], "relaxed_in": "r²SCAN+U (U = 1.7 eV on Mn)", "starting_structure": "a calculated one from the Alexandria database"}, "ground_state": {"method": "r²SCAN+U", "program": "dft", "energy_above_hull_meV_per_atom": 63, "band_gap_eV": 2.35, "band_gap_with_spin_orbit_eV": 2.35, "magnetic_order": "ferromagnetic"}, "notes_on_the_results": {"notes": ["With 2% less and more volume (steps of 0.02 in ln V), and the shape and atoms relaxed, in the same magnetic order, the pressure changes by +3.94 and −3.61 GPa, which is a bulk modulus of 189 GPa. Each 1% of volume changes a by 0.32% and c by 0.37%.", "The r²SCAN+U gap changes by +115 meV when squeezed and by −116 meV when stretched, so dE/d ln V is −5.77 eV and dE/dP is 30.6 meV per GPa.", "The least direct gap changes by +108 meV when squeezed and by −108 meV when stretched, so its dE/d ln V is −5.40 eV and its dE/dP is 28.6 meV per GPa.", "The integral of the spin density's size, which is 0.35 μB per atom, changes by −1.03% when squeezed and by +1.15% when stretched, so d ln m/d ln V is 0.54. The net moment doesn't change."]}, "run_times": {"this_property": ["r²SCAN+U relaxation in a fixed cell, 5 runs (10 atoms, 432 k-points, spin-polarised): from 16 s (2 steps) to 28 s (5 steps) on 16 vCPUs (AMD EPYC), summing to 1.7 min.", "r²SCAN+U single point with band energies, 3 runs (10 atoms, 432 k-points, bands at 45 k-points, spin-polarised): 11 to 14 s each on 16 vCPUs (AMD EPYC), summing to 38 s.", "Together these used 37 vCPU-minutes."]}}